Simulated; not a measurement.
{"what": "Modifying a surface, as before an etch: added HCl, on a rearranged form of bare β-Ga₂O₃(010)", "coverage": "21 HCl molecules in the cell, which is 15.3 per nm², or 21/2 for each (1×1) cell of the unreconstructed face", "series": "The coverage changes, through 1, 4, 7, 10, 14 and 21 in the cell.", "method": "Plane-wave PAW DFT in our DFT code, with a smooth cutoff centred on 570 eV, a Γ-centred 2×2 mesh, a dipole correction, and Gaussian smearing of 0.02 eV, extrapolated to zero. Slabs and gases were relaxed in r²SCAN+rVV10. RPBE, rev-vdW-DF2 and HSE06 are single points on the r²SCAN+rVV10 structures and lattice, and of those only rev-vdW-DF2 has dispersion. The cell keeps the untreated lattice, so a modified layer can be strained. Energies have no zero-point, thermal or spin–orbit terms, and none is a barrier. Each slab's energy had a search for lower electronic states, spin-polarised ones included (a lighter one in HSE06). Each gas is the lowest of a few shapes, in each functional's own lowest spin, which needn't be the measured ground state.", "starting_surface": "Ga₄₈O₇₂, over 137.4 Å². The slab was cut from the bulk crystal, with 6 planes, of which the lowest 2 are held. Its back is bare and relaxed. All that, and any count in its name, describes the surface as it was first made. A further search with nothing added, on learned potentials and then in DFT, found a rearranged form, which is the start here. Its energy against the first, in eV a cell, is -1.19 in r²SCAN+rVV10, -2.11 in RPBE and -1.30 in rev-vdW-DF2. Back bonds broken: 10 Ga–O. New ones: 14 Ga–O. Atoms other than H, N, O, S and halogens that lie over 1.2 Å from the first places that they best match: 4 Ga (up to 4.7 Å). Its top, from which heights count, lies 1.4 Å above the first form's. A real surface needn't have this form.", "search": "Basin hopping with short anneals, on the learned potentials PET-MAD-XS and PET-MAD-S (1.6), which have no spin, tried 6,814 structures, with the added atoms on the surface, in its bonds and beneath it. From the lowest, 400 more were tried on another learned potential. In at least one round the lowest there didn't count, as part of its layer had come off or stood too high. The lowest structures at a neighbouring coverage (after a further search), with other added elements and at a lower coverage (with whole molecules added) were also tried here, first on a learned potential. The structure shown was missed by this coverage's own search, and made by adding whole molecules to a lower coverage's lowest. The surface's own atoms could move, but none was added or lost. A structure didn't count if a molecule had come off (but for a hydride that hydrogen bonds hold), if two like added atoms had bonded, if one lay among the held atoms, or if it stood over 6 Å above the starting top. DFT calculated 22 of them and relaxed 17, with PET-MAD-S choosing the optimiser's steps. The lowest in this cell needn't be the real surface's form, nor one that it can reach.", "known_errors": "This surface's values haven't been checked against measurements. On elemental metals, r²SCAN+rVV10 overbound 14 measured adatoms by a mean 12% of their bonds (0.41 eV), and RPBE erred by 5%. Against nine measured enthalpies of reactions among main-group gases, the bare electronic energies were off by a mean 2% (0.16 eV) in r²SCAN+rVV10, 8% in RPBE, 5% in rev-vdW-DF2 and 2% in HSE06. Against four of tungsten's fluorides, which also lack spin–orbit coupling, r²SCAN+rVV10 overbound by a mean 7% (0.9 eV). Removal energies haven't been checked against measurements, and aren't etch rates. They can jump by several eV between coverages, with how well the hole heals. Of about 1,600 whose remaining atoms another calculation also reached, a fifth were over 10% lower with the rest in its lowest known form. RPBE's removal energies can be far below the others'. In one test each on Si, TiN and HfO₂, relaxing the slabs in RPBE at its own volume raised them by 1, 5 and 19% (up to 0.65 eV), which closed under a fifth of that difference. A second search, twice as hard and from another seed, ended over 0.05 eV a cell above or below the first in 3 of 78 plain overlayers, and in 33 of 76 rebuilt layers. Those 33 differed by a median 3% of the mean reaction energy (0.04 eV), and four by over 10%. On the same structures and one k-point, VASP differed from our DFT code by a mean 0.7% in both 173 reaction energies (0.01 eV) and 100 removal energies (0.03 eV). Lower structures can still have been missed. A rebuilt layer's shift of levels depends on the structure that its search ended in, which all the methods share. In 76 such layers a second search moved it by a mean 22% (0.24 eV) in r²SCAN+rVV10, and by up to 2 eV, with a change of sign. It moved 78 plain overlayers' shifts by a mean 4%, and seven of those by 0.05 to 0.5 eV.", "lowest_structure_in_r²SCAN+rVV10": "Back bonds broken in the cell: 14. Added atoms that lie beneath a neighbour, other than H on N, O or a halogen: 2. Atoms other than H, N, O, S and halogens that lie over 1.2 Å from the starting places that they best match: 4 Ga (up to 4.3 Å; 3 lifted by over 1.5 Å, and at most 3.4). Still whole: 7 of the 21 HCl. New bonds among the surface's own atoms: 3 Ga–O. These changes count from the rearranged start. Of the back bonds of the surface as it was first made it breaks fewer (9), so some may only undo that rearrangement. Formed, and still on the surface: 1 H₂O (1 bonded to an atom of the surface).", "reaction_energies_eV (negative is downhill)": [{"reaction": "HCl(g) → HCl(surface, split or whole)", "mean_from_the_starting_surface": {"r²SCAN+rVV10": -1.16, "RPBE": -0.61, "rev-vdW-DF2": -1.02, "HSE06": -0.92}, "methods_on_its_sign": "they agree", "mean_from_14_to_21_in_the_cell": {"r²SCAN+rVV10": -0.25, "RPBE": 0.05, "rev-vdW-DF2": -0.23, "HSE06": -0.07}}], "taking_off_an_atom": {"about": "The energy to take one atom of the surface into the gas, alone or with ligands from within 5 Å. PET-MAD-S ranked up to 12 unlike atoms that have enough within that reach, mostly with only their own and the nearest others, and DFT relaxed what the easiest of those left behind. That had no further search, so each value is an upper bound on its reaction's energy in this cell. A lone atom was taken from a modified site. Bonds and moves are net changes, since a like atom can drop into the hole. Only these products were tried.", "from_this_surface": [{"leaves_as": "GaCl₃(g)", "its_unpaired_electrons_in_r²SCAN+rVV10": 0, "energy_eV": {"r²SCAN+rVV10": 1.51, "RPBE": -0.16, "rev-vdW-DF2": 1.34, "HSE06": 0.48}, "methods_on_the_sign": "they disagree, though the two with dispersion agree", "bonds_cut": {"Ga–Cl": 1}, "its_ligands": "It had 3 of its 3 ligands already.", "atoms_tried": 6, "largest_move_of_the_rest_Å": 1.69}, {"leaves_as": "H₂O(g)", "its_unpaired_electrons_in_r²SCAN+rVV10": 0, "energy_eV": {"r²SCAN+rVV10": 1.69, "RPBE": 0.7, "rev-vdW-DF2": 1.45, "HSE06": 1.25}, "methods_on_the_sign": "they agree", "bonds_cut": {"Ga–O": 1}, "its_ligands": "It had 2 of its 2 ligands already.", "atoms_tried": 12, "largest_move_of_the_rest_Å": 0.67}]}, "the_modified_layer": {"about": "All in r²SCAN+rVV10, as means over each group. For the surface's own atoms, two numbers are the values before and after the modification. Bonds are judged by distance. A back bond joins two of the starting surface's atoms, other than H and terminal groups, and counts as broken once it's 25% longer or another atom has gone into it. ICOHP (more negative for a stronger covalent bond, and not a bond energy) and the bond order ICOBI come from our DFT code's own, still provisional projection, and compare only between bonds of the same elements. Bader's charges are left out where their basins are in doubt. Löwdin's depend on the projection, and show only trends.", "added_atoms": [{"atoms": "11 Cl, bonded to 1 Ga", "height_over_those_Å": 1.16, "Bader_charge_e": -0.6, "Löwdin_charge_e": -0.25, "Cl–Ga": {"length_Å": 2.193, "range_Å": [2.1, 2.42], "ICOHP_eV": -6.49, "ICOBI": 0.82}}, {"atoms": "7 Cl, bonded to 1 H", "height_over_those_Å": 0.14, "Bader_charge_e": -0.33, "Löwdin_charge_e": -0.17, "Cl–H": {"length_Å": 1.295, "ICOHP_eV": -7.69, "ICOBI": 0.88}}, {"atoms": "1 Cl, bonded to 2 Ga", "height_over_those_Å": 0.36, "Bader_charge_e": -0.57, "Löwdin_charge_e": -0.11, "Cl–Ga": {"length_Å": 2.323, "range_Å": [2.29, 2.36], "ICOHP_eV": -4.58, "ICOBI": 0.58}}, {"atoms": "1 Cl, bonded to 2 Ga, with at least one of those over 0.6 Å above it", "height_over_those_Å": 0.1, "Bader_charge_e": -0.62, "Löwdin_charge_e": -0.17, "Cl–Ga": {"length_Å": 2.372, "range_Å": [2.31, 2.44], "ICOHP_eV": -4.21, "ICOBI": 0.51}}, {"atoms": "1 Cl, bonded to 1 Ga, with at least one of those over 0.6 Å above it", "height_over_those_Å": -0.7, "Bader_charge_e": -0.6, "Löwdin_charge_e": -0.27, "Cl–Ga": {"length_Å": 2.197, "ICOHP_eV": -6.07, "ICOBI": 0.78}}, {"atoms": "14 H, bonded to 1 O", "height_over_those_Å": 0.56, "Bader_charge_e": 0.62, "Löwdin_charge_e": 0.39, "H–O": {"length_Å": 0.982, "range_Å": [0.97, 1.03], "ICOHP_eV": -8.99, "ICOBI": 0.73}}, {"atoms": "7 H, bonded to 1 Cl", "height_over_those_Å": -0.14, "Bader_charge_e": 0.33, "Löwdin_charge_e": 0.26, "H–Cl": {"length_Å": 1.295, "ICOHP_eV": -7.69, "ICOBI": 0.88}}], "lowest_and_highest_added_atom_over_the_starting_top_Å": [-2.75, 5.35], "mean_distance_to_the_nearest_like_added_atom_Å": {"H": 2.48, "Cl": 3.49}, "the_surface's_atoms": [{"atoms": "4 Ga, bonded to 1 Cl of the added atoms", "rise_Å": 0.15, "Bader_charge_e": [1.95, 1.95], "change_of_Löwdin_charge_e": -0.15, "back_bonds_an_atom": {"before": 4.8, "kept": 4.0, "broken": 0.8, "new": {"O": 0.2}}, "kept_back_bonds": {"to": "O", "length_Å": [1.961, 1.962], "ICOHP_eV": [-4.69, -4.61], "ICOBI": [0.499, 0.461]}}, {"atoms": "1 Ga, bonded to 2 Cl of the added atoms", "rise_Å": 0.05, "Bader_charge_e": [1.95, 1.95], "change_of_Löwdin_charge_e": -0.21, "back_bonds_an_atom": {"before": 5.0, "kept": 4.0, "broken": 1.0}, "kept_back_bonds": {"to": "O", "length_Å": [2.022, 1.97], "ICOHP_eV": [-4.02, -4.45], "ICOBI": [0.428, 0.44]}}, {"atoms": "2 lifted Ga, bonded to 3 Cl of the added atoms", "rise_Å": 2.19, "Bader_charge_e": [1.88, 1.73], "change_of_Löwdin_charge_e": -0.42, "back_bonds_an_atom": {"before": 4.0, "kept": 1.0, "broken": 3.0}, "kept_back_bonds": {"to": "O", "length_Å": [1.829, 1.906], "ICOHP_eV": [-6.73, -4.9], "ICOBI": [0.783, 0.521]}}, {"atoms": "1 lifted Ga, bonded to 4 Cl of the added atoms", "rise_Å": 3.41, "Bader_charge_e": [1.93, 1.65], "change_of_Löwdin_charge_e": -0.55, "back_bonds_an_atom": {"before": 4.0, "kept": 0.0, "broken": 4.0}}, {"atoms": "12 O, bonded to 1 H of the added atoms", "rise_Å": -0.13, "Bader_charge_e": [-1.28, -1.29], "change_of_Löwdin_charge_e": 0.06, "back_bonds_an_atom": {"before": 2.8, "kept": 1.8, "broken": 0.9, "new": {"Ga": 0.2}}, "kept_back_bonds": {"to": "Ga", "length_Å": [1.909, 1.911], "ICOHP_eV": [-5.57, -5.17], "ICOBI": [0.6, 0.511]}}, {"atoms": "1 O, bonded to 2 H of the added atoms", "rise_Å": -1.66, "Bader_charge_e": [-1.21, -1.27], "change_of_Löwdin_charge_e": 0.13, "back_bonds_an_atom": {"before": 2.0, "kept": 0.0, "broken": 2.0, "new": {"Ga": 1.0}}}], "broken_back_bonds_in_the_cell": 14, "held_by_hydrogen_bonds_alone": {"HCl": 7}}, "levels_eV": {"about": "The edges are the highest filled and lowest empty levels on the mesh, from the vacuum over the top face. The whole slab's are often states of its untreated back, so the upper half's take only levels with a third or more of their weight above about the starting slab's middle, and can jump by 1 eV or more as a level crosses that share. They are a thin slab's, which may be surface states, and aren't the bulk's ionisation energy or electron affinity.", "edges": {"r²SCAN+rVV10": {"before": {"whole_slab": [-7.34, -5.38], "upper_half": [-7.34, -4.66]}, "after": {"whole_slab": [-7.88, -5.69], "upper_half": [-8.21, -4.44]}}, "HSE06": {"before": {"whole_slab": [-8.12, -5.04], "upper_half": [-8.12, -4.31]}, "after": {"whole_slab": [-8.76, -5.39], "upper_half": [-8.9, -4.11]}}}, "rise_of_the_vacuum_level_over_the_held_atoms'_potential": {"r²SCAN+rVV10": 0.41, "RPBE": 0.48, "rev-vdW-DF2": 0.34, "HSE06": 0.45}}, "other_structures": {"others_that_r²SCAN+rVV10_relaxed_to_within_0.01_to_0.2_eV_a_cell": 0, "some_with_other_sites_or_bonds (which needn't be the next lowest)": [{"r²SCAN+rVV10_energy_above_this_one_eV_a_cell": 1.47, "added_atoms": "18 H bonded to 1 O; 12 Cl bonded to 1 Ga; 4 Cl bonded to 2 Ga; 3 Cl bonded to 1 H; 3 H bonded to 1 Cl; 1 Cl bonded to 2 Ga, with at least one of those over 0.6 Å above it; 1 Cl held by hydrogen bonds alone. Broken bonds of the surface's own: 20. New ones: 2."}]}, "structure": {"about": "Relaxed in r²SCAN+rVV10, in Cartesian Å, and without its 60 deepest atoms.", "cell": [[11.595, 0.0, 0.0], [-2.913, 11.854, 0.0], [0.0, 0.0, 27.0]], "added": ["Cl 0.01 4.09 16.51", "Cl 8.71 0.40 16.36", "H 1.96 5.12 16.10", "Cl 3.04 5.82 15.92", "H 7.97 1.19 15.67", "H -0.13 3.31 15.49", "Cl -0.22 11.39 15.47", "H 0.00 10.11 15.45", "Cl -0.28 7.79 15.23", "H -1.47 8.20 14.93", "H 10.36 1.00 14.85", "Cl 4.71 8.97 14.66", "Cl 8.32 9.80 14.47", "H 7.14 9.26 14.47", "Cl 3.13 2.64 14.13", "Cl 10.86 1.77 13.94", "Cl 8.89 5.39 13.83", "Cl 6.81 2.24 13.73", "Cl 5.42 5.49 13.41", "Cl 1.78 5.76 12.65", "Cl 2.19 10.73 12.57", "Cl 5.67 11.28 12.10", "Cl 1.56 0.09 11.66", "Cl -0.88 7.99 11.64", "Cl 7.28 7.82 11.45", "Cl 3.98 8.07 11.34", "H 4.28 2.95 11.32", "Cl 10.69 3.66 11.11", "H 6.84 3.28 10.94", "H 2.41 6.11 10.53", "H 8.51 6.33 10.51", "H 2.17 1.65 10.51", "H -0.20 5.63 10.46", "H 6.29 5.50 10.44", "H 8.41 9.38 10.41", "H 2.63 10.54 10.39", "H 8.59 1.48 10.32", "H 5.97 10.27 10.29", "Cl 5.65 1.73 10.06", "H 3.61 10.97 9.14", "H 4.51 0.55 8.86", "H 9.02 0.03 8.40"], "others": ["Ga 3.43 4.43 13.05", "Ga 7.36 4.19 13.04", "Ga 4.15 9.85 12.79", "O 3.83 3.81 11.28", "O 7.41 4.05 11.16", "Ga -1.32 10.87 9.81", "Ga 8.92 3.91 9.73", "O 5.78 5.89 9.71", "O 2.83 5.81 9.71", "O 8.80 5.86 9.70", "Ga 5.76 7.86 9.69", "O 2.33 2.17 9.69", "O 0.16 6.04 9.65", "O 8.72 9.86 9.61", "Ga -0.15 7.97 9.58", "Ga 3.01 3.94 9.56", "O 8.61 2.04 9.53", "O 0.15 9.85 9.52", "O 2.93 10.29 9.50", "O 5.93 9.75 9.47", "Ga 2.90 7.02 8.27", "O 1.37 8.02 8.26", "Ga -0.01 4.87 8.22", "O 7.38 3.83 8.22", "O -1.54 11.84 8.21", "Ga 8.70 6.97 8.21", "Ga 5.82 4.80 8.21", "Ga 7.37 9.93 8.21", "Ga 7.19 1.84 8.21", "O 4.54 7.78 8.20", "Ga 1.50 10.01 8.19", "O 4.45 11.84 8.16", "O 7.14 7.94 8.16", "O 7.08 11.84 8.16", "O 4.19 3.95 8.12", "O 10.00 4.00 8.12", "O 1.55 3.87 8.11", "O -1.31 7.87 8.10", "O 4.16 0.08 8.07", "Ga 1.46 1.86 8.05", "O 2.83 5.99 6.73", "O 0.13 1.95 6.71", "O 2.74 9.91 6.71", "O 5.85 5.86 6.70", "O 5.95 2.02 6.70", "O 0.08 5.92 6.70", "O 8.55 9.89 6.69", "O 8.63 5.95 6.69", "Ga 4.36 10.80 6.67", "Ga -1.46 10.80 6.65", "Ga 10.13 1.06 6.65", "O 0.11 9.80 6.63", "Ga 5.69 7.78 6.63", "O 8.58 2.08 6.63", "O 5.91 9.75 6.63", "Ga 8.79 4.04 6.62", "O 2.77 2.08 6.62", "Ga 2.97 4.10 6.58", "Ga -0.12 7.82 6.58", "Ga 4.38 1.13 6.57"]}, "run_times": ["r²SCAN+rVV10 relaxation of the starting surface in our DFT code, with other functionals' single points, 2 runs (120 atoms): 892 to 924 s each on 16 vCPUs (AMD EPYC, Intel Xeon 6975P-C).", "r²SCAN+rVV10 relaxations of a gas in our DFT code, with other functionals' single points, 3 runs (2 to 4 atoms): 89 to 800 s each on 8 vCPUs (AMD EPYC).", "relaxations with the treatment undone, on the learned potential PET-MAD-S (1.6): 28 s on 16 vCPUs (AMD EPYC 9755).", "HSE06 single points in our DFT code, from r²SCAN+rVV10's states (120 atoms): 2,570 s on 32 vCPUs (Intel Xeon).", "basin hopping on the learned potentials PET-MAD-XS and PET-MAD-S (1.6), 4 runs (162 atoms): 1,680 to 9,682 s each on 16 vCPUs (AMD EPYC, Intel Xeon).", "random changes to structures, with no calculation, 2 runs: 10 to 12 s each on 4 vCPUs (AMD EPYC).", "relaxations with a learned potential, and not DFT, 4 runs (162 atoms): 3 to 52 s each on one shared H100.", "r²SCAN+rVV10 relaxations of a coverage's candidates in our DFT code, with other functionals' single points, 2 runs (162 atoms): 2,555 to 6,809 s each on 16 vCPUs (AMD EPYC 9755, Intel Xeon).", "r²SCAN+rVV10 relaxations of the surfaces that products leave behind, in our DFT code, with other functionals' single points (158 atoms): 2,742 s on 16 vCPUs (Intel Xeon 6975P-C).", "HSE06 single points in our DFT code, from r²SCAN+rVV10's states (162 atoms): 128 s on one H100."]}